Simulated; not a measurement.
{"formula": "ScGe3", "space_group": "Pm-3m", "property": "electric field gradients and quadrupole couplings", "method": {"name": "r²SCAN", "program": "dft", "known_error": "In our tests on 74 crystals, 83 quadrupole couplings of various elements lay typically 10% from the measured ones, and within 25% four times in five, though small ones can be far off."}, "notes": ["The gradients are for atoms at rest. Vzz is the tensor's principal value of largest size. A coupling is the size of eQVzz/h, for the isotope's tabulated quadrupole moment Q (Stone, IAEA, INDC(NDS)-0833, 2021)."], "caution": "The crystal's structure or ground state is in some doubt; see the notes after the results.", "structure": {"cell": {"a": 4.164}, "sites": [["Sc", "1a", 0, 0, 0], ["Ge", "3c", 0, 0.5, 0.5]], "relaxed_in": "r²SCAN", "starting_structure": "a calculated one from the Alexandria database"}, "values": {"sites": {"Sc": {"Vzz_1e21_V_per_m2": 0.0}, "Ge": {"Vzz_1e21_V_per_m2": 10.2, "asymmetry": 0.0, "Vzz_axis": "along ⟨100⟩", "isotope": "73Ge", "quadrupole_coupling_size_MHz": 48.1, "highest_NQR_line_MHz": 8.02}}}, "ground_state": {"method": "r²SCAN", "program": "dft", "energy_above_hull_meV_per_atom": 227, "magnetic_order": "none"}, "notes_on_the_results": {"notes": ["Among the atoms of Ge, Vzz lies along 3 different directions.", "By Löwdin's projections, Ge's p orbital along the axis of Vzz holds 0.74 electrons, and the two across it 0.95 each on average. These counts move charge from anions to cations, so they compare only between sites with like neighbours, and to about 0.03 electron. In our tests such counts followed large changes of a gradient, but not always those of about 10%.", "The remaining notes are on the crystal's structure and ground state.", "Another structure of this formula, one built by analogy with a form of YGe₃, in space group Cmcm, lies 164 meV per atom below the crystal."]}, "run_times": {"this_property": ["r²SCAN single point with electric field gradients, 2 runs (4 atoms): 10 s (5,488 k-points) and 22 s (13,718 k-points) on 4 vCPUs (AMD EPYC).", "r²SCAN single point (4 atoms, 2,916 k-points): 8 s on 4 vCPUs (AMD EPYC).", "Together these used 2.7 vCPU-minutes."]}}